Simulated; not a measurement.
{"formula": "RbAuBr2Cl2", "space_group": "C2/c", "property": "phonon spectrum", "method": {"name": "harmonic phonons by finite displacements in r²SCAN+rVV10", "program": "The DFT code for the forces and phonopy 4.13 for the interpolation, with our own scripts for the force constants and sums", "known_error": "In our tests of r²SCAN on insulators without moments, the highest optical frequency at Γ, without any longitudinal shift, was typically 1.3% from the measured one (91 crystals) and the entropy at 298 K 1.2% (62), with nine in ten within about 6 and 4%, but one soft polar mode was 30% too low."}, "notes": ["The force constants are from frozen waves at 6 distinct wavevectors, on a superlattice that is at least 11 Å across.", "The LO–TO splitting is from Born charges and ε∞ found by perturbation theory with r²SCAN.", "The optical frequencies at Γ are without the shift of the longitudinal modes.", "The sums over the modes are given whether or not the crystal survives to each temperature, and leave out anharmonicity and thermal expansion.", "An instability between the calculated wavevectors could be missed, as could a weak one to a uniform strain.", "The Debye temperature is that of a Debye spectrum with the same mean frequency, and can lie far from the usual one, which rests on the sound waves.", "The dispersion's lines are in the reciprocal axes of the conventional cell, and run from Γ up to the wave that doubles the primitive cell. A point with * is interpolated, which is least sure for the lowest branches, and can make a real mode imaginary. At ζ = 0 the longitudinal modes have their shift for that direction.", "Wavevectors q are in the reciprocal axes of the conventional cell.", "The values leave out spin–orbit coupling.", "The remaining notes are on the crystal's structure and ground state.", "In our tests on compounds of Rh, Ir, Pd, Pt or Au with oxygen or a halogen, the gap in r²SCAN+rVV10 was typically 30 to 50% narrower than HSE06's, which may itself be too wide."], "values": {"has_imaginary_modes": false, "highest_frequency_cm-1": 357, "optical_frequencies_at_gamma_cm-1": [30, 34, 46, 50, 51, 54, 60, 64, 64, 70, 76, 78, 80, 82, 83, 95, 107, 119, 120, 133, 137, 148, 151, 168, 168, 188, 192, 241, 244, 325, 327, 342, 348], "highest_longitudinal_frequency_at_gamma_cm-1": 353, "frequencies_at_zone_boundary_cm-1": {"q = (0, 0, 1/2)": [17, 17, 28, 28, 36, 36, 47, 47, 61, 61, 69, 69, 69, 69, 80, 80, 83, 83, 100, 100, 120, 120, 137, 137, 149, 149, 168, 168, 190, 190, 244, 244, 326, 326, 345, 345], "q = (1/2, 1/2, 0)": [19, 22, 32, 32, 40, 46, 48, 49, 50, 54, 61, 62, 64, 71, 76, 76, 85, 96, 96, 104, 117, 120, 134, 141, 146, 150, 167, 171, 190, 191, 243, 244, 323, 326, 346, 350], "q = (1/2, 1/2, 1/2)": [25, 25, 31, 37, 40, 43, 45, 50, 50, 57, 61, 62, 70, 71, 71, 79, 84, 94, 97, 105, 117, 120, 133, 141, 145, 150, 167, 171, 190, 190, 243, 243, 323, 326, 345, 351], "q = (1, 0, 0)": [29, 30, 32, 35, 36, 40, 47, 48, 48, 60, 65, 66, 72, 77, 79, 80, 83, 83, 90, 95, 116, 118, 137, 142, 145, 148, 169, 172, 188, 192, 240, 244, 322, 324, 349, 357], "q = (1, 0, 1/2)": [32, 32, 36, 36, 39, 39, 47, 47, 55, 55, 61, 61, 76, 76, 79, 79, 83, 83, 94, 94, 117, 117, 140, 140, 146, 146, 170, 170, 190, 190, 243, 243, 323, 323, 353, 353]}, "dispersion_cm-1": {"(ζ, 0, 0)": {"ζ = 0": [0, 0, 0, 30, 34, 47, 50, 52, 54, 60, 64, 64, 76, 77, 78, 82, 83, 83, 95, 107, 120, 120, 133, 137, 148, 151, 168, 168, 188, 192, 241, 244, 325, 327, 348, 354], "ζ = 1/2*": [13, 15, 28, 31, 45, 45, 46, 51, 52, 58, 59, 68, 72, 77, 80, 81, 83, 83, 94, 98, 118, 120, 136, 138, 148, 148, 168, 170, 188, 192, 241, 244, 325, 325, 348, 355], "ζ = 1": [29, 30, 32, 35, 36, 40, 47, 48, 48, 60, 65, 66, 72, 77, 79, 80, 83, 83, 90, 95, 116, 118, 137, 142, 145, 148, 169, 172, 188, 192, 240, 244, 322, 324, 349, 357]}, "(0, ζ, 0)": {"ζ = 0": [0, 0, 0, 31, 34, 46, 50, 51, 55, 60, 64, 70, 72, 76, 78, 80, 82, 83, 95, 107, 119, 120, 133, 140, 148, 151, 168, 168, 188, 192, 243, 244, 325, 327, 342, 348], "ζ = 1/2*": [17, 28, 29, 32, 40, 44, 48, 51, 52, 55, 59, 60, 67, 72, 72, 79, 88, 97, 97, 99, 118, 119, 136, 139, 147, 148, 168, 170, 190, 191, 243, 244, 323, 326, 346, 350], "ζ = 1": [29, 30, 32, 35, 36, 40, 47, 48, 48, 60, 65, 66, 72, 77, 79, 80, 83, 83, 90, 95, 116, 118, 137, 142, 145, 148, 169, 172, 188, 192, 240, 244, 322, 324, 349, 357]}, "(0, 0, ζ)": {"ζ = 0": [0, 0, 0, 30, 34, 49, 50, 54, 60, 60, 64, 64, 71, 76, 78, 80, 82, 83, 95, 107, 119, 120, 137, 137, 148, 151, 168, 168, 188, 192, 241, 246, 325, 327, 343, 348], "ζ = 1/4*": [9, 15, 18, 26, 38, 41, 49, 53, 57, 63, 65, 67, 70, 74, 79, 81, 81, 84, 96, 105, 120, 120, 137, 137, 148, 150, 168, 168, 189, 192, 242, 246, 325, 327, 344, 347], "ζ = 1/2": [17, 17, 28, 28, 36, 36, 47, 47, 61, 61, 69, 69, 69, 69, 80, 80, 83, 83, 100, 100, 120, 120, 137, 137, 149, 149, 168, 168, 190, 190, 244, 244, 326, 326, 345, 345]}}, "density_of_states": {"bin_width_cm-1": 20, "percent_of_modes": [1, 11, 16, 15, 10, 7, 5, 7, 6, 6, 0, 0, 6, 0, 0, 0, 6, 6]}, "mean_frequency_cm-1": 126, "mean_frequency_by_element_cm-1": {"Rb": 64, "Au": 115, "Br": 109, "Cl": 181}, "debye_temperature_of_the_mean_frequency_K": 242, "widest_gap_cm-1": 75, "branch_groups": [{"branches": 20, "range_cm-1": [0, 107], "kinetic_energy_percent": {"Br": 35, "Rb": 29, "Au": 19, "Cl": 18}}, {"branches": 2, "range_cm-1": [116, 121], "kinetic_energy_percent": {"Br": 67, "Au": 22}}, {"branches": 4, "range_cm-1": [133, 151], "kinetic_energy_percent": {"Cl": 77, "Br": 13}}, {"branches": 2, "range_cm-1": [167, 172], "kinetic_energy_percent": {"Cl": 85, "Br": 11}}, {"branches": 2, "range_cm-1": [188, 193], "kinetic_energy_percent": {"Br": 99}}, {"branches": 2, "range_cm-1": [240, 247], "kinetic_energy_percent": {"Br": 53, "Au": 46}}, {"branches": 2, "range_cm-1": [322, 327], "kinetic_energy_percent": {"Cl": 99}}, {"branches": 2, "range_cm-1": [342, 357], "kinetic_energy_percent": {"Cl": 75, "Au": 25}}], "zero_point_energy_meV_per_atom": 23.5, "vibrational_free_energy_meV_per_atom": {"50 K": 21, "100 K": 13, "200 K": -16, "298 K": -57, "600 K": -227, "1000 K": -511}, "vibrational_entropy_J_per_K_mol_atoms": {"50 K": 10.0, "100 K": 20.9, "200 K": 35.4, "298 K": 44.7, "600 K": 61.7, "1000 K": 74.4}, "isochoric_heat_capacity_J_per_K_mol_atoms": {"50 K": 12.6, "100 K": 18.7, "200 K": 22.7, "298 K": 23.8, "600 K": 24.7, "1000 K": 24.8}, "isochoric_specific_heat_at_298_K_J_per_g_K": 0.279, "mean_on_site_force_constant_N_per_m": {"Rb": 23, "Au": 273, "Br": 77, "Cl": 92}, "rms_displacement_along_one_axis_at_298_K_Å": {"Rb": 0.189, "Au": 0.147, "Br": 0.179, "Cl": 0.181}, "rms_displacement_along_one_axis_at_0_K_Å": {"Rb": 0.06, "Au": 0.04, "Br": 0.056, "Cl": 0.065}, "rms_displacement_by_axis_at_298_K_Å": {"Rb": {"a": 0.19, "b": 0.175, "c": 0.195}, "Au": {"a": 0.167, "b": 0.136, "c": 0.132}, "Br": {"a": 0.198, "b": 0.159, "c": 0.172}, "Cl": {"a": 0.173, "b": 0.188, "c": 0.183}}}, "structure": {"cell": {"a": 12.636, "b": 5.881, "c": 9.867, "beta": 103}, "sites": [["Rb", "4e", 0, 0.22, 0.25], ["Au", "4c", 0.25, 0.25, 0], ["Br", "8f", 0.23, 0.0715, 0.6517], ["Cl", "8f", 0.0639, 0.2735, 0.9317]], "relaxed_in": "r²SCAN+rVV10", "starting_structure": "a calculated one, made by putting other elements into a structure from the Materials Project or the Crystallography Open Database and relaxing it with the learned potential PET-OMat"}, "ground_state": {"method": "r²SCAN+rVV10", "program": "dft", "energy_above_hull_meV_per_atom": 0, "magnetic_order": "none"}, "notes_on_the_results": {"notes": ["The zone's boundary is listed only where a wave doubles the cell. The softest mode there has 36% of its kinetic energy on Au, 31% on Br, 18% on Rb and 14% on Cl, and moves the atoms mostly along a."]}, "run_times": {"this_property": ["r²SCAN+rVV10 single point, 91 runs: from 12 s (12 atoms, 120 k-points) to 59 s (24 atoms, 60 k-points) on 16 vCPUs (Intel Xeon), summing to 52 min.", "r²SCAN DFPT permittivity and Born charges with their ground state (12 atoms, 50 k-points, further k-points of its own for the field's response): 17 s on 16 vCPUs (Intel Xeon).", "phonopy, phonon spectrum and thermal properties from given force constants (12 atoms): 8 s on 4 vCPUs (Intel Xeon).", "phonopy, phonon density of states from given force constants (12 atoms): 4 s on 4 vCPUs (Intel Xeon).", "phonopy, phonon dispersion from given force constants (12 atoms): 2 s on 4 vCPUs (Intel Xeon).", "Together these used 14 vCPU-hours."]}}